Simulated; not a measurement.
{"material": "V on H-terminated diamond(001)", "family": "contacts to diamond", "design": {"semiconductor": "diamond", "face": "(001)", "contact": "V", "termination": "H"}, "name": "V on H-terminated diamond(001)", "semiconductor": "diamond", "semiconductor_face": "(001)", "contact": "V", "contact_structure": "bcc", "contact_space_group": "Im-3m", "spin": "none, so any magnetic order is left out", "terminating_element": "H", "segregated_element": null, "method": "Periodic cells of alternating semiconductor and contact, each with two interfaces and its own orientation of the contact, which takes the strain. The learned potential PET-MAD chose each cell's endings and arrangement. Our DFT code then relaxed all but the semiconductor's middle in r²SCAN (PAW, 480 eV). A barrier joins r²SCAN's Fermi level to the bulk's HSE06 band edges through the electrostatic potential in that middle, with spin–orbit coupling in the valence edge. It and the interface energy are means of the cell's two interfaces. The interface energy is against the bulk semiconductor and the strained contact, whose strain energy is the learned potential's, at the chemical potentials given, which are in the middle of any range that is left free, and against the pure element for any added atoms. That with no reservoir has each cell at the potentials that favour it least, of those that the two crystals allow. A relaxation has settled once its forces are under 0.12 eV/Å and the next step promises under 0.03 eV, or once they are under 0.35 eV/Å and two steps have gained under 0.03 eV.", "check_against_measurements": {"summary": "This method failed its comparison with measurements on such contacts. Against published hole barriers of 38 contacts on bare or terminated diamond, it was 0.62 eV off (root mean square), and 0.31 eV too high on average. The difference between two contacts or terminations was 0.66 eV off, which ties with the 0.67 eV of predicting none. Compounds and interface energies are unchecked. That comparison came before terminated faces were made to keep their order, and a rerun of most of those cases was no better. The calculated gap is 5.30 eV, against a measured 5.47 (as quoted by Baumann and Nemanich, Journal of Applied Physics 83, 2072, 1998). So these values are this method's, and aren't known to be a real contact's.", "properties": {}}, "notes": ["every interface is clean and at 0 K; the search lets the outer 3 to 4 Å of each crystal mix, which for a reactive metal can take up most or all of the contact, as that may be only 11 Å thick", "the search is short and can miss the lowest arrangement, and the barriers have no image lowering or band bending", "the k-mesh is shifted to leave out the zone's centre, so states at a band's very edge aren't sampled; a negative barrier means that the Fermi level lies in the band, and its size is rough", "VASP supplied the band edges' small steps from the k-mesh to the true extrema, and the spin–orbit shift", "each face has one terminating atom for each of its outer atoms, and the search favoured arrangements that keep that layer on it under the contact"], "caution": "Some of these results are doubtful; see the notes after them.", "electron_barrier_eV": 4.91, "hole_barrier_eV": 0.39, "hse06_band_gap_eV": 5.3, "interface_energy_J_per_m2": 2.73, "interface_energy_with_no_reservoir_J_per_m2": 2.73, "values_are": "means over the cells", "cells_without_a_result": 0, "barrier_standard_error_eV": 0.08, "barrier_standard_error_is": "from the 0.14 eV by which such a contact's cells usually scatter", "chemical_potentials_against_the_elements_eV": {"C": 0.0, "V": 0.0}, "cells": [{"contact_face": "(110)", "contact_strains_percent": [3.4, -2.5], "area_angstrom2": 38.0, "formula": "C132H12V42", "electron_barrier_eV": 4.88, "hole_barrier_eV": 0.42, "interface_energy_J_per_m2": 2.72, "k_mesh": [6, 4, 1], "largest_force_eV_per_angstrom": 0.281, "relaxation_settled": true, "thickest_mixed_layer_angstrom": 0.0, "contact_atoms": 42, "contact_atoms_over_3.6_angstrom_from_the_semiconductors": 42, "structure_from_the_learned_potential": {"lattice_angstrom": [[5.035, 0.0, 0.0], [0.0, 7.553, 0.0], [-2.023, -1.369, 39.446]], "species": ["V", "V", "V", "V", "V", "V", "V", "V", "V", "V", "V", "V", "H", "H", "H", "H", "H", "H", "C", "C", "C", "C", "C", "C", "C", "C", "C", "C", "C", "C", "C", "C", "C", "C", "C", "C", "C", "C", "C", "C", "C", "C", "C", "C", "C", "C", "C", "C", "C", "C", "C", "C", "C", "C", "C", "C", "C", "C", "C", "C", "C", "C", "C", "C", "C", "C", "C", "C", "C", "C", "C", "C", "C", "C", "C", "C", "C", "C", "C", "C", "C", "C", "C", "C", "C", "C", "C", "C", "C", "C", "C", "C", "C", "C", "C", "C", "C", "C", "C", "C", "C", "C", "C", "C", "C", "C", "C", "C", "C", "C", "C", "C", "C", "C", "C", "C", "C", "C", "C", "C", "C", "C", "C", "C", "C", "C", "C", "C", "C", "C", "C", "C", "C", "C", "C", "C", "C", "C", "C", "C", "C", "C", "C", "C", "C", "C", "C", "C", "C", "C", "H", "H", "H", "H", "H", "H", "V", "V", "V", "V", "V", "V", "V", "V", "V", "V", "V", "V", "V", "V", "V", "V", "V", "V", "V", "V", "V", "V", "V", "V", "V", "V", "V", "V", "V", "V"], "cartesian_positions_angstrom": [[2.135, 2.631, -14.985], [4.653, 2.631, -14.985], [2.974, 7.666, -14.984], [0.457, 7.666, -14.984], [3.814, 5.148, -14.982], [1.296, 5.149, -14.982], [1.3, 1.372, -13.01], [0.459, 3.887, -13.007], [3.814, 1.37, -13.011], [2.975, 3.886, -13.005], [4.656, 6.405, -13.005], [2.139, 6.407, -13.004], [1.244, 1.255, -9.826], [3.802, 1.268, -9.827], [3.805, 3.786, -9.832], [1.242, 3.78, -9.826], [3.796, 6.312, -9.824], [1.237, 6.294, -9.83], [0.814, 1.26, -8.82], [4.234, 1.264, -8.822], [0.812, 3.782, -8.82], [4.231, 3.783, -8.823], [4.232, 6.297, -8.819], [0.814, 6.296, -8.82], [1.166, 2.521, -8.013], [1.17, 5.039, -8.01], [3.876, 2.522, -8.014], [3.874, 0.006, -8.016], [3.873, 5.038, -8.011], [1.167, 7.556, -8.013], [2.521, 2.523, -7.209], [2.52, 0.002, -7.208], [2.522, 5.038, -7.203], [0.002, 5.034, -7.023], [0.003, 0.001, -7.025], [5.038, 2.518, -7.022], [2.517, 3.778, -6.276], [2.516, 1.264, -6.284], [2.52, 6.298, -6.279], [5.036, 3.775, -6.172], [0.002, 1.259, -6.175], [5.038, 6.295, -6.175], [1.276, 1.258, -5.34], [1.273, 3.778, -5.338], [3.761, 1.26, -5.342], [3.763, 6.294, -5.335], [3.763, 3.777, -5.336], [1.277, 6.293, -5.336], [1.275, 5.034, -4.449], [1.271, 2.519, -4.45], [3.762, 5.035, -4.449], [3.765, 2.517, -4.45], [1.271, -0.0, -4.45], [3.764, 0.003, -4.452], [2.518, 0.0, -3.561], [2.518, 2.518, -3.561], [2.518, 5.036, -3.561], [0.0, 0.0, -3.561], [0.0, 2.518, -3.561], [0.0, 5.036, -3.561], [2.518, 1.259, -2.67], [2.518, 3.777, -2.67], [2.518, 6.294, -2.67], [0.0, 1.259, -2.67], [0.0, 3.777, -2.67], [5.036, 6.294, -2.67], [3.777, 6.294, -1.78], [3.777, 1.259, -1.78], [3.777, 3.777, -1.78], [1.259, 6.294, -1.78], [1.259, 1.259, -1.78], [1.259, 3.777, -1.78], [3.777, 7.553, -0.89], [3.777, 2.518, -0.89], [3.777, 5.036, -0.89], [1.259, 7.553, -0.89], [1.259, 2.518, -0.89], [1.259, 5.036, -0.89], [0.0, 5.036, 0.0], [0.0, 0.0, 0.0], [0.0, 2.518, 0.0], [2.518, 5.036, 0.0], [2.518, 0.0, 0.0], [2.518, 2.518, 0.0], [0.0, 6.294, 0.89], [0.0, 1.259, 0.89], [0.0, 3.777, 0.89], [2.518, 6.294, 0.89], [2.518, 1.259, 0.89], [2.518, 3.777, 0.89], [1.259, 3.777, 1.78], [1.259, 6.294, 1.78], [1.259, 1.259, 1.78], [3.777, 3.777, 1.78], [3.777, 6.294, 1.78], [3.777, 1.259, 1.78], [1.259, 5.036, 2.67], [1.259, 7.553, 2.67], [1.259, 2.518, 2.67], [3.777, 5.036, 2.67], [3.777, 7.553, 2.67], [3.777, 2.518, 2.67], [2.518, 2.518, 3.561], [2.518, 5.036, 3.561], [2.518, 0.0, 3.561], [5.036, 2.518, 3.561], [5.036, 5.036, 3.561], [5.036, 0.0, 3.561], [2.516, 6.296, 4.445], [2.514, 1.259, 4.44], [2.514, 3.776, 4.445], [5.032, 6.293, 4.461], [-0.005, 3.777, 4.458], [5.033, 1.26, 4.455], [3.756, 6.294, 5.342], [1.273, 6.298, 5.344], [3.757, 3.778, 5.342], [1.272, 1.259, 5.332], [3.757, 1.262, 5.335], [1.27, 3.772, 5.342], [1.27, 5.032, 6.23], [3.755, 5.035, 6.23], [1.272, 0.008, 6.228], [3.758, 0.002, 6.227], [1.271, 2.511, 6.226], [3.755, 2.519, 6.224], [5.03, 5.035, 7.066], [5.033, 7.556, 7.064], [-0.006, 2.518, 7.058], [2.514, 5.034, 7.175], [2.514, 7.557, 7.171], [2.515, 2.519, 7.165], [-0.005, 3.775, 7.916], [5.028, 6.294, 7.915], [-0.002, 1.263, 7.919], [2.512, 3.773, 8.098], [2.515, 6.296, 8.097], [2.514, 1.262, 8.097], [3.865, 3.78, 8.908], [1.161, 3.774, 8.907], [3.867, 6.298, 8.907], [1.161, 1.261, 8.908], [3.867, 1.264, 8.908], [1.157, 6.294, 8.907], [0.799, 5.031, 9.71], [4.224, 2.523, 9.715], [4.222, 5.04, 9.714], [4.22, 7.557, 9.717], [0.804, 0.002, 9.72], [0.8, 2.518, 9.716], [1.228, 5.038, 10.714], [3.789, 2.53, 10.719], [3.786, 7.562, 10.721], [3.79, 5.036, 10.718], [1.24, -0.002, 10.724], [1.228, 2.521, 10.722], [0.106, 5.018, 13.909], [1.784, -0.014, 13.917], [3.466, 2.498, 13.919], [0.95, 2.502, 13.918], [2.623, 5.017, 13.913], [4.301, 7.536, 13.918], [0.945, 6.281, 15.889], [3.463, 6.28, 15.889], [4.303, 3.764, 15.89], [1.784, 3.764, 15.89], [2.624, 1.246, 15.892], [0.106, 1.246, 15.893], [4.302, 7.545, 18.058], [1.784, 7.545, 18.058], [0.945, 2.51, 18.058], [0.105, 5.028, 18.057], [3.463, 2.51, 18.058], [2.623, 5.028, 18.057], [0.108, 1.254, 20.178], [2.626, 1.254, 20.178], [1.787, 3.772, 20.178], [0.948, 6.29, 20.178], [4.305, 3.772, 20.178], [3.466, 6.29, 20.178], [0.951, 2.518, 22.299], [3.468, 2.518, 22.299], [2.63, 5.035, 22.299], [1.79, 7.553, 22.298], [0.112, 5.035, 22.299], [4.308, 7.552, 22.298]]}, "structure_relaxed_in_r2scan": {"lattice_angstrom": [[5.035, 0.0, 0.0], [0.0, 7.553, 0.0], [-2.023, -1.367, 39.341]], "species": ["V", "V", "V", "V", "V", "V", "V", "V", "V", "V", "V", "V", "H", "H", "H", "H", "H", "H", "C", "C", "C", "C", "C", "C", "C", "C", "C", "C", "C", "C", "C", "C", "C", "C", "C", "C", "C", "C", "C", "C", "C", "C", "C", "C", "C", "C", "C", "C", "C", "C", "C", "C", "C", "C", "C", "C", "C", "C", "C", "C", "C", "C", "C", "C", "C", "C", "C", "C", "C", "C", "C", "C", "C", "C", "C", "C", "C", "C", "C", "C", "C", "C", "C", "C", "C", "C", "C", "C", "C", "C", "C", "C", "C", "C", "C", "C", "C", "C", "C", "C", "C", "C", "C", "C", "C", "C", "C", "C", "C", "C", "C", "C", "C", "C", "C", "C", "C", "C", "C", "C", "C", "C", "C", "C", "C", "C", "C", "C", "C", "C", "C", "C", "C", "C", "C", "C", "C", "C", "C", "C", "C", "C", "C", "C", "C", "C", "C", "C", "C", "C", "H", "H", "H", "H", "H", "H", "V", "V", "V", "V", "V", "V", "V", "V", "V", "V", "V", "V", "V", "V", "V", "V", "V", "V", "V", "V", "V", "V", "V", "V", "V", "V", "V", "V", "V", "V"], "cartesian_positions_angstrom": [[2.137, 2.624, -14.993], [4.654, 2.624, -14.992], [2.976, 7.66, -14.993], [0.458, 7.66, -14.992], [3.815, 5.142, -14.992], [1.297, 5.141, -14.992], [1.3, 1.364, -13.021], [0.461, 3.882, -13.021], [3.813, 1.366, -13.022], [2.976, 3.882, -13.023], [4.652, 6.401, -13.022], [2.137, 6.4, -13.023], [1.232, 1.261, -9.843], [3.799, 1.256, -9.845], [3.8, 3.772, -9.85], [1.238, 3.782, -9.843], [3.804, 6.286, -9.836], [1.242, 6.294, -9.842], [0.81, 1.26, -8.832], [4.225, 1.264, -8.836], [0.809, 3.779, -8.834], [4.225, 3.776, -8.84], [4.228, 6.294, -8.826], [0.812, 6.294, -8.834], [1.171, 2.521, -8.025], [1.169, 5.037, -8.022], [3.866, 2.523, -8.024], [3.868, 0.004, -8.025], [3.866, 5.031, -8.024], [1.171, 7.552, -8.023], [2.518, 2.519, -7.219], [2.52, -0.001, -7.218], [2.52, 5.035, -7.217], [0.002, 5.039, -7.029], [0.001, 0.001, -7.031], [5.036, 2.519, -7.03], [2.516, 3.776, -6.291], [2.517, 1.26, -6.293], [2.521, 6.293, -6.29], [5.034, 3.779, -6.18], [-0.0, 1.259, -6.179], [5.039, 6.297, -6.178], [1.273, 1.26, -5.341], [1.271, 3.777, -5.343], [3.761, 1.259, -5.344], [3.766, 6.294, -5.341], [3.762, 3.775, -5.342], [1.275, 6.293, -5.341], [1.272, 5.034, -4.451], [1.273, 2.519, -4.452], [3.763, 5.034, -4.452], [3.762, 2.516, -4.452], [1.274, 0.0, -4.452], [3.762, 0.001, -4.451], [2.518, 0.0, -3.561], [2.518, 2.518, -3.561], [2.518, 5.036, -3.561], [0.0, 0.0, -3.561], [0.0, 2.518, -3.561], [0.0, 5.036, -3.561], [2.518, 1.259, -2.67], [2.518, 3.777, -2.67], [2.518, 6.294, -2.67], [0.0, 1.259, -2.67], [0.0, 3.777, -2.67], [5.036, 6.294, -2.67], [3.777, 6.294, -1.78], [3.777, 1.259, -1.78], [3.777, 3.777, -1.78], [1.259, 6.294, -1.78], [1.259, 1.259, -1.78], [1.259, 3.777, -1.78], [3.777, 7.553, -0.89], [3.777, 2.518, -0.89], [3.777, 5.036, -0.89], [1.259, 7.553, -0.89], [1.259, 2.518, -0.89], [1.259, 5.036, -0.89], [0.0, 5.036, 0.0], [0.0, 0.0, 0.0], [0.0, 2.518, 0.0], [2.518, 5.036, 0.0], [2.518, 0.0, 0.0], [2.518, 2.518, 0.0], [0.0, 6.294, 0.89], [0.0, 1.259, 0.89], [0.0, 3.777, 0.89], [2.518, 6.294, 0.89], [2.518, 1.259, 0.89], [2.518, 3.777, 0.89], [1.259, 3.777, 1.78], [1.259, 6.294, 1.78], [1.259, 1.259, 1.78], [3.777, 3.777, 1.78], [3.777, 6.294, 1.78], [3.777, 1.259, 1.78], [1.259, 5.036, 2.67], [1.259, 7.553, 2.67], [1.259, 2.518, 2.67], [3.777, 5.036, 2.67], [3.777, 7.553, 2.67], [3.777, 2.518, 2.67], [2.518, 2.518, 3.561], [2.518, 5.036, 3.561], [2.518, 0.0, 3.561], [5.036, 2.518, 3.561], [5.036, 5.036, 3.561], [5.036, 0.0, 3.561], [2.512, 6.294, 4.446], [2.516, 1.259, 4.446], [2.513, 3.777, 4.446], [5.032, 6.295, 4.453], [-0.003, 3.776, 4.455], [5.031, 1.258, 4.455], [3.758, 6.295, 5.34], [1.268, 6.294, 5.342], [3.758, 3.778, 5.341], [1.27, 1.258, 5.342], [3.759, 1.258, 5.345], [1.269, 3.777, 5.342], [1.267, 5.036, 6.23], [3.757, 5.039, 6.23], [1.268, -0.001, 6.231], [3.76, -0.0, 6.233], [1.268, 2.517, 6.233], [3.76, 2.517, 6.232], [5.03, 5.035, 7.068], [5.033, 7.552, 7.071], [-0.004, 2.519, 7.072], [2.51, 5.037, 7.179], [2.513, 7.553, 7.179], [2.514, 2.518, 7.18], [-0.006, 3.778, 7.922], [5.03, 6.294, 7.921], [-0.002, 1.258, 7.92], [2.508, 3.779, 8.106], [2.513, 6.293, 8.106], [2.514, 1.26, 8.105], [3.857, 3.778, 8.914], [1.161, 3.777, 8.915], [3.859, 6.292, 8.915], [1.168, 1.254, 8.915], [3.862, 1.264, 8.913], [1.165, 6.298, 8.914], [0.805, 5.038, 9.718], [4.217, 2.522, 9.726], [4.213, 5.033, 9.726], [4.222, 7.555, 9.714], [0.81, 0.0, 9.729], [0.806, 2.514, 9.719], [1.227, 5.038, 10.728], [3.796, 2.519, 10.737], [3.797, 7.554, 10.723], [3.792, 5.034, 10.737], [1.232, -0.004, 10.739], [1.23, 2.509, 10.729], [0.105, 5.023, 13.974], [1.783, -0.012, 13.975], [3.461, 2.506, 13.975], [0.946, 2.506, 13.976], [2.622, 5.024, 13.978], [4.298, 7.542, 13.976], [0.943, 6.282, 15.947], [3.461, 6.283, 15.947], [4.301, 3.765, 15.946], [1.783, 3.764, 15.947], [2.622, 1.247, 15.947], [0.104, 1.247, 15.947], [4.302, 7.542, 18.061], [1.784, 7.543, 18.061], [0.945, 2.507, 18.06], [0.106, 5.025, 18.06], [3.463, 2.507, 18.061], [2.624, 5.025, 18.061], [0.109, 1.252, 20.148], [2.626, 1.252, 20.149], [1.787, 3.77, 20.148], [0.948, 6.288, 20.148], [4.305, 3.77, 20.148], [3.466, 6.288, 20.148], [0.951, 2.514, 22.235], [3.469, 2.515, 22.236], [2.629, 5.032, 22.236], [1.79, 7.55, 22.236], [0.112, 5.032, 22.235], [4.308, 7.55, 22.236]]}}, {"contact_face": "(110)", "contact_strains_percent": [4.1, -3.2], "area_angstrom2": 50.7, "formula": "C160H16V56", "electron_barrier_eV": 4.93, "hole_barrier_eV": 0.37, "interface_energy_J_per_m2": 2.74, "k_mesh": [6, 4, 1], "largest_force_eV_per_angstrom": 0.267, "relaxation_settled": true, "thickest_mixed_layer_angstrom": 0.0, "contact_atoms": 56, "contact_atoms_over_3.6_angstrom_from_the_semiconductors": 56, "structure_from_the_learned_potential": {"lattice_angstrom": [[-5.035, 0.0, 0.0], [-2.518, -10.071, 0.0], [-3.082, -5.118, 37.801]], "species": ["V", "V", "V", "V", "V", "V", "V", "V", "V", "V", "V", "V", "V", "V", "V", "V", "H", "H", "H", "H", "H", "H", "H", "H", "C", "C", "C", "C", "C", "C", "C", "C", "C", "C", "C", "C", "C", "C", "C", "C", "C", "C", "C", "C", "C", "C", "C", "C", "C", "C", "C", "C", "C", "C", "C", "C", "C", "C", "C", "C", "C", "C", "C", "C", "C", "C", "C", "C", "C", "C", "C", "C", "C", "C", "C", "C", "C", "C", "C", "C", "C", "C", "C", "C", "C", "C", "C", "C", "C", "C", "C", "C", "C", "C", "C", "C", "C", "C", "C", "C", "C", "C", "C", "C", "C", "C", "C", "C", "C", "C", "C", "C", "C", "C", "C", "C", "C", "C", "C", "C", "C", "C", "C", "C", "C", "C", "C", "C", "C", "C", "C", "C", "C", "C", "C", "C", "C", "C", "C", "C", "C", "C", "C", "C", "C", "C", "C", "C", "C", "C", "C", "C", "C", "C", "C", "C", "C", "C", "C", "C", "C", "C", "C", "C", "C", "C", "C", "C", "C", "C", "C", "C", "C", "C", "C", "C", "C", "C", "C", "C", "C", "C", "C", "C", "H", "H", "H", "H", "H", "H", "H", "H", "V", "V", "V", "V", "V", "V", "V", "V", "V", "V", "V", "V", "V", "V", "V", "V", "V", "V", "V", "V", "V", "V", "V", "V", "V", "V", "V", "V", "V", "V", "V", "V", "V", "V", "V", "V", "V", "V", "V", "V"], "cartesian_positions_angstrom": [[-2.686, -8.131, -14.11], [-3.314, -5.613, -14.11], [-4.891, -9.388, -14.11], [-5.518, -6.871, -14.108], [-1.746, -1.836, -14.111], [-3.947, -3.097, -14.109], [-6.149, -4.352, -14.109], [-4.577, -0.578, -14.108], [-5.373, -2.464, -12.119], [-4.094, -7.499, -12.118], [-4.724, -4.982, -12.118], [-1.89, -6.246, -12.115], [-3.16, -1.219, -12.115], [-6.301, -8.769, -12.115], [-0.966, 0.052, -12.118], [-2.526, -3.732, -12.106], [-6.294, -10.05, -8.951], [-3.762, -7.565, -8.947], [-1.255, -5.017, -8.938], [-3.764, -2.54, -8.945], [-1.253, -2.542, -8.942], [-3.764, -5.014, -8.95], [-6.292, -7.576, -8.951], [-3.779, -10.054, -8.949], [-6.299, -9.619, -7.946], [-1.254, -4.588, -7.932], [-3.77, -8.003, -7.944], [-3.765, -2.972, -7.939], [-1.248, -2.972, -7.935], [-3.768, -4.592, -7.94], [-3.783, -9.62, -7.944], [-6.287, -8.002, -7.943], [-5.042, -9.98, -7.13], [-5.028, -7.646, -7.13], [-2.512, -7.645, -7.132], [-2.507, -2.612, -7.125], [-2.512, -4.942, -7.121], [-2.523, -9.978, -7.133], [-5.028, -4.943, -7.123], [-5.024, -2.612, -7.124], [-5.035, -1.256, -6.317], [-2.522, -1.26, -6.316], [-5.028, -6.297, -6.312], [-2.512, -6.296, -6.316], [-2.517, -8.814, -6.144], [-5.033, -8.812, -6.147], [-2.514, -3.776, -6.136], [-5.031, -3.777, -6.137], [-1.261, -1.254, -5.389], [-6.289, -6.3, -5.391], [-3.779, -1.258, -5.386], [-3.768, -6.297, -5.389], [-1.254, -3.777, -5.289], [-6.289, -8.812, -5.295], [-3.779, -8.811, -5.298], [-3.774, -3.78, -5.284], [-1.257, -0.003, -4.449], [-3.777, -7.547, -4.45], [-3.778, -0.008, -4.45], [-1.258, -5.05, -4.452], [-6.295, -7.545, -4.45], [-1.26, -2.507, -4.45], [-3.777, -5.052, -4.446], [-3.775, -2.506, -4.448], [-5.036, -10.071, -3.561], [-5.036, -7.553, -3.561], [-5.036, -5.036, -3.561], [-2.518, -10.071, -3.561], [-2.518, -7.553, -3.561], [-2.518, -5.036, -3.561], [-2.518, -2.518, -3.561], [-5.036, -2.518, -3.561], [-5.036, -8.812, -2.67], [-5.036, -6.294, -2.67], [-5.036, -3.777, -2.67], [-2.518, -8.812, -2.67], [-2.518, -6.294, -2.67], [-2.518, -3.777, -2.67], [-2.518, -1.259, -2.67], [-5.036, -1.259, -2.67], [-1.259, -1.259, -1.78], [-3.777, -8.812, -1.78], [-3.777, -6.294, -1.78], [-3.777, -1.259, -1.78], [-6.294, -8.812, -1.78], [-6.294, -6.294, -1.78], [-1.259, -3.777, -1.78], [-3.777, -3.777, -1.78], [-3.777, -10.071, -0.89], [-3.777, -7.553, -0.89], [-3.777, -5.036, -0.89], [-3.777, 0.0, -0.89], [-6.294, -7.553, -0.89], [-6.294, -5.036, -0.89], [-1.259, -2.518, -0.89], [-3.777, -2.518, -0.89], [-5.036, -2.518, 0.0], [-2.518, -10.071, 0.0], [-2.518, -7.553, 0.0], [-2.518, -2.518, 0.0], [-5.036, -10.071, 0.0], [-5.036, -7.553, 0.0], [-5.036, -5.036, 0.0], [-2.518, -5.036, 0.0], [-5.036, -1.259, 0.89], [-2.518, -8.812, 0.89], [-2.518, -6.294, 0.89], [-2.518, -1.259, 0.89], [-5.036, -8.812, 0.89], [-5.036, -6.294, 0.89], [-5.036, -3.777, 0.89], [-2.518, -3.777, 0.89], [-3.777, -3.777, 1.78], [-3.777, -1.259, 1.78], [-6.294, -8.812, 1.78], [-1.259, -3.777, 1.78], [-1.259, -1.259, 1.78], [-3.777, -8.812, 1.78], [-3.777, -6.294, 1.78], [-6.294, -6.294, 1.78], [-3.777, -2.518, 2.67], [-6.294, -10.071, 2.67], [-6.294, -7.553, 2.67], [-1.259, -2.518, 2.67], [-3.777, -10.071, 2.67], [-3.777, -7.553, 2.67], [-3.777, -5.036, 2.67], [-1.259, -5.036, 2.67], [-2.518, -5.036, 3.561], [-2.518, -2.518, 3.561], [-5.036, -10.071, 3.561], [-5.036, -5.036, 3.561], [-5.036, -2.518, 3.561], [-2.518, -10.071, 3.561], [-2.518, -7.553, 3.561], [-5.036, -7.553, 3.561], [-5.032, -6.282, 4.446], [-2.512, -6.283, 4.444], [-5.033, -3.79, 4.447], [-2.521, -1.244, 4.451], [-2.52, -8.824, 4.443], [-2.514, -3.791, 4.449], [-5.037, -1.246, 4.447], [-5.035, -8.825, 4.447], [-1.256, -3.793, 5.337], [-6.29, -6.282, 5.338], [-3.781, -1.246, 5.335], [-3.776, -8.829, 5.334], [-3.771, -6.279, 5.331], [-1.259, -1.248, 5.338], [-3.775, -3.786, 5.333], [-6.296, -8.831, 5.333], [-1.26, -2.52, 6.176], [-6.29, -7.558, 6.169], [-3.774, -7.554, 6.168], [-3.782, -2.516, 6.175], [-1.258, -5.035, 6.28], [-3.775, -0.004, 6.276], [-3.78, -10.072, 6.273], [-3.772, -5.036, 6.275], [-2.512, -7.557, 7.017], [-2.52, -2.518, 7.023], [-5.037, -2.511, 7.025], [-5.034, -7.555, 7.024], [-2.52, -10.068, 7.2], [-5.034, -10.075, 7.204], [-5.033, -5.034, 7.202], [-2.518, -5.038, 7.203], [-2.511, -6.395, 8.005], [-2.527, -3.682, 8.015], [-5.039, -1.353, 8.015], [-2.515, -8.713, 8.008], [-5.029, -8.718, 8.009], [-5.045, -3.675, 8.011], [-5.029, -6.388, 8.009], [-2.524, -1.36, 8.017], [-6.289, -8.364, 8.818], [-1.264, -1.711, 8.822], [-6.289, -6.745, 8.818], [-3.786, -3.332, 8.824], [-1.269, -3.323, 8.823], [-3.77, -6.738, 8.821], [-3.769, -8.36, 8.824], [-3.782, -1.72, 8.828], [-6.288, -8.795, 9.823], [-1.27, -1.267, 9.821], [-6.28, -6.308, 9.821], [-3.782, -3.766, 9.827], [-1.277, -3.759, 9.826], [-3.775, -6.299, 9.822], [-3.773, -8.785, 9.833], [-3.781, -1.297, 9.837], [-3.435, -7.59, 13.07], [-2.796, -10.104, 13.055], [-4.673, -2.545, 13.061], [-4.044, -5.065, 13.074], [-5.642, -8.844, 13.071], [-2.477, -1.285, 13.071], [-1.835, -3.804, 13.073], [-6.26, -6.322, 13.079], [-3.254, -3.175, 15.057], [-5.458, -4.436, 15.059], [-4.205, -9.475, 15.056], [-2.629, -5.695, 15.059], [-1.052, -1.919, 15.058], [-4.835, -6.956, 15.059], [-7.04, -8.214, 15.058], [-3.89, -0.659, 15.057], [-4.668, -2.548, 17.239], [-2.467, -1.29, 17.239], [-2.783, -10.103, 17.238], [-6.244, -6.326, 17.239], [-4.04, -5.066, 17.238], [-1.836, -3.807, 17.239], [-5.616, -8.844, 17.239], [-3.413, -7.586, 17.238], [-3.252, -3.179, 19.377], [-1.049, -1.92, 19.377], [-3.882, -0.662, 19.377], [-4.826, -6.956, 19.376], [-2.623, -5.697, 19.376], [-5.455, -4.438, 19.376], [-4.197, -9.474, 19.376], [-7.03, -8.215, 19.376], [-1.836, -3.809, 21.515], [-4.668, -2.549, 21.515], [-2.464, -1.291, 21.515], [-3.41, -7.585, 21.514], [-6.243, -6.327, 21.514], [-4.039, -5.067, 21.514], [-2.779, -10.102, 21.514], [-5.612, -8.844, 21.514]]}, "structure_relaxed_in_r2scan": {"lattice_angstrom": [[-5.035, 0.0, 0.0], [-2.518, -10.071, 0.0], [-3.086, -5.118, 37.758]], "species": ["V", "V", "V", "V", "V", "V", "V", "V", "V", "V", "V", "V", "V", "V", "V", "V", "H", "H", "H", "H", "H", "H", "H", "H", "C", "C", "C", "C", "C", "C", "C", "C", "C", "C", "C", "C", "C", "C", "C", "C", "C", "C", "C", "C", "C", "C", "C", "C", "C", "C", "C", "C", "C", "C", "C", "C", "C", "C", "C", "C", "C", "C", "C", "C", "C", "C", "C", "C", "C", "C", "C", "C", "C", "C", "C", "C", "C", "C", "C", "C", "C", "C", "C", "C", "C", "C", "C", "C", "C", "C", "C", "C", "C", "C", "C", "C", "C", "C", "C", "C", "C", "C", "C", "C", "C", "C", "C", "C", "C", "C", "C", "C", "C", "C", "C", "C", "C", "C", "C", "C", "C", "C", "C", "C", "C", "C", "C", "C", "C", "C", "C", "C", "C", "C", "C", "C", "C", "C", "C", "C", "C", "C", "C", "C", "C", "C", "C", "C", "C", "C", "C", "C", "C", "C", "C", "C", "C", "C", "C", "C", "C", "C", "C", "C", "C", "C", "C", "C", "C", "C", "C", "C", "C", "C", "C", "C", "C", "C", "C", "C", "C", "C", "C", "C", "H", "H", "H", "H", "H", "H", "H", "H", "V", "V", "V", "V", "V", "V", "V", "V", "V", "V", "V", "V", "V", "V", "V", "V", "V", "V", "V", "V", "V", "V", "V", "V", "V", "V", "V", "V", "V", "V", "V", "V", "V", "V", "V", "V", "V", "V", "V", "V"], "cartesian_positions_angstrom": [[-2.685, -8.132, -14.157], [-3.314, -5.615, -14.159], [-4.89, -9.39, -14.158], [-5.517, -6.874, -14.159], [-1.743, -1.837, -14.161], [-3.945, -3.096, -14.16], [-6.147, -4.355, -14.16], [-4.576, -0.578, -14.159], [-5.365, -2.461, -12.165], [-4.101, -7.498, -12.159], [-4.731, -4.983, -12.164], [-1.895, -6.248, -12.165], [-3.158, -1.212, -12.164], [-6.304, -8.766, -12.16], [-0.96, 0.053, -12.16], [-2.526, -3.729, -12.164], [-6.291, -10.05, -8.941], [-3.779, -7.57, -8.949], [-1.257, -5.008, -8.947], [-3.776, -2.532, -8.954], [-1.257, -2.536, -8.955], [-3.773, -5.009, -8.941], [-6.29, -7.573, -8.948], [-3.781, -10.048, -8.941], [-6.295, -9.624, -7.932], [-1.257, -4.582, -7.938], [-3.777, -7.999, -7.941], [-3.775, -2.959, -7.945], [-1.257, -2.962, -7.945], [-3.775, -4.581, -7.933], [-3.777, -9.62, -7.933], [-6.294, -8.002, -7.94], [-5.035, -9.985, -7.128], [-5.035, -7.642, -7.133], [-2.518, -7.644, -7.133], [-2.516, -2.611, -7.133], [-2.514, -4.942, -7.129], [-2.519, -9.983, -7.128], [-5.035, -4.943, -7.128], [-5.035, -2.61, -7.133], [-5.035, -1.262, -6.321], [-2.518, -1.264, -6.321], [-5.034, -6.294, -6.322], [-2.517, -6.295, -6.323], [-2.52, -8.812, -6.144], [-5.035, -8.811, -6.143], [-2.517, -3.775, -6.139], [-5.036, -3.775, -6.139], [-1.259, -1.262, -5.392], [-6.293, -6.291, -5.391], [-3.776, -1.26, -5.393], [-3.775, -6.293, -5.391], [-1.259, -3.776, -5.291], [-6.296, -8.812, -5.294], [-3.777, -8.814, -5.292], [-3.776, -3.776, -5.29], [-1.258, -0.011, -4.45], [-3.777, -7.545, -4.451], [-3.776, -0.01, -4.451], [-1.259, -5.042, -4.448], [-6.294, -7.543, -4.451], [-1.259, -2.51, -4.448], [-3.777, -5.044, -4.448], [-3.776, -2.508, -4.45], [-5.036, -10.071, -3.561], [-5.036, -7.553, -3.561], [-5.036, -5.036, -3.561], [-2.518, -10.071, -3.561], [-2.518, -7.553, -3.561], [-2.518, -5.036, -3.561], [-2.518, -2.518, -3.561], [-5.036, -2.518, -3.561], [-5.036, -8.812, -2.67], [-5.036, -6.294, -2.67], [-5.036, -3.777, -2.67], [-2.518, -8.812, -2.67], [-2.518, -6.294, -2.67], [-2.518, -3.777, -2.67], [-2.518, -1.259, -2.67], [-5.036, -1.259, -2.67], [-1.259, -1.259, -1.78], [-3.777, -8.812, -1.78], [-3.777, -6.294, -1.78], [-3.777, -1.259, -1.78], [-6.294, -8.812, -1.78], [-6.294, -6.294, -1.78], [-1.259, -3.777, -1.78], [-3.777, -3.777, -1.78], [-3.777, -10.071, -0.89], [-3.777, -7.553, -0.89], [-3.777, -5.036, -0.89], [-3.777, 0.0, -0.89], [-6.294, -7.553, -0.89], [-6.294, -5.036, -0.89], [-1.259, -2.518, -0.89], [-3.777, -2.518, -0.89], [-5.036, -2.518, 0.0], [-2.518, -10.071, 0.0], [-2.518, -7.553, 0.0], [-2.518, -2.518, 0.0], [-5.036, -10.071, 0.0], [-5.036, -7.553, 0.0], [-5.036, -5.036, 0.0], [-2.518, -5.036, 0.0], [-5.036, -1.259, 0.89], [-2.518, -8.812, 0.89], [-2.518, -6.294, 0.89], [-2.518, -1.259, 0.89], [-5.036, -8.812, 0.89], [-5.036, -6.294, 0.89], [-5.036, -3.777, 0.89], [-2.518, -3.777, 0.89], [-3.777, -3.777, 1.78], [-3.777, -1.259, 1.78], [-6.294, -8.812, 1.78], [-1.259, -3.777, 1.78], [-1.259, -1.259, 1.78], [-3.777, -8.812, 1.78], [-3.777, -6.294, 1.78], [-6.294, -6.294, 1.78], [-3.777, -2.518, 2.67], [-6.294, -10.071, 2.67], [-6.294, -7.553, 2.67], [-1.259, -2.518, 2.67], [-3.777, -10.071, 2.67], [-3.777, -7.553, 2.67], [-3.777, -5.036, 2.67], [-1.259, -5.036, 2.67], [-2.518, -5.036, 3.561], [-2.518, -2.518, 3.561], [-5.036, -10.071, 3.561], [-5.036, -5.036, 3.561], [-5.036, -2.518, 3.561], [-2.518, -10.071, 3.561], [-2.518, -7.553, 3.561], [-5.036, -7.553, 3.561], [-5.034, -6.281, 4.451], [-2.518, -6.28, 4.452], [-5.034, -3.79, 4.45], [-2.518, -1.245, 4.449], [-2.519, -8.827, 4.451], [-2.514, -3.79, 4.45], [-5.035, -1.244, 4.45], [-5.035, -8.826, 4.451], [-1.257, -3.791, 5.341], [-6.293, -6.28, 5.342], [-3.776, -1.242, 5.34], [-3.778, -8.829, 5.342], [-3.777, -6.278, 5.342], [-1.259, -1.245, 5.339], [-3.774, -3.792, 5.338], [-6.294, -8.825, 5.341], [-1.259, -2.517, 6.176], [-6.293, -7.553, 6.178], [-3.777, -7.553, 6.176], [-3.774, -2.517, 6.174], [-1.258, -5.035, 6.288], [-3.778, 0.001, 6.286], [-3.776, -10.073, 6.288], [-3.776, -5.034, 6.288], [-2.518, -7.553, 7.027], [-2.517, -2.517, 7.027], [-5.034, -2.518, 7.026], [-5.034, -7.554, 7.028], [-2.518, -10.069, 7.214], [-5.036, -10.069, 7.213], [-5.035, -5.038, 7.214], [-2.518, -5.036, 7.214], [-2.516, -6.385, 8.018], [-2.518, -3.683, 8.018], [-5.035, -1.35, 8.019], [-2.517, -8.72, 8.02], [-5.035, -8.72, 8.019], [-5.035, -3.686, 8.018], [-5.036, -6.387, 8.018], [-2.517, -1.35, 8.018], [-6.293, -8.363, 8.828], [-1.258, -1.704, 8.83], [-6.294, -6.738, 8.831], [-3.777, -3.33, 8.831], [-1.258, -3.327, 8.83], [-3.775, -6.744, 8.823], [-3.776, -8.368, 8.829], [-3.776, -1.708, 8.829], [-6.296, -8.796, 9.834], [-1.256, -1.277, 9.839], [-6.298, -6.303, 9.836], [-3.78, -3.758, 9.838], [-1.254, -3.752, 9.839], [-3.772, -6.313, 9.83], [-3.774, -8.8, 9.835], [-3.779, -1.284, 9.838], [-3.417, -7.587, 13.119], [-2.785, -10.104, 13.118], [-4.67, -2.552, 13.119], [-4.041, -5.07, 13.119], [-5.622, -8.843, 13.119], [-2.47, -1.288, 13.12], [-1.839, -3.809, 13.118], [-6.248, -6.323, 13.118], [-3.255, -3.179, 15.117], [-5.458, -4.438, 15.116], [-4.203, -9.474, 15.116], [-2.627, -5.697, 15.117], [-1.053, -1.92, 15.116], [-4.832, -6.956, 15.116], [-7.036, -8.215, 15.116], [-3.887, -0.661, 15.117], [-4.671, -2.55, 17.252], [-2.47, -1.29, 17.252], [-2.785, -10.103, 17.252], [-6.246, -6.326, 17.251], [-4.042, -5.067, 17.252], [-1.838, -3.808, 17.252], [-5.618, -8.844, 17.252], [-3.415, -7.585, 17.251], [-3.254, -3.178, 19.358], [-1.051, -1.92, 19.358], [-3.884, -0.661, 19.358], [-4.829, -6.955, 19.356], [-2.626, -5.696, 19.356], [-5.457, -4.437, 19.357], [-4.2, -9.473, 19.357], [-7.032, -8.214, 19.356], [-1.838, -3.808, 21.462], [-4.67, -2.55, 21.463], [-2.466, -1.291, 21.462], [-3.412, -7.584, 21.461], [-6.244, -6.325, 21.461], [-4.041, -5.067, 21.462], [-2.781, -10.102, 21.462], [-5.614, -8.843, 21.461]]}}, {"contact_face": "(110)", "contact_strains_percent": [5.8, -4.7], "area_angstrom2": 50.7, "formula": "C168H16V56", "electron_barrier_eV": 4.91, "hole_barrier_eV": 0.39, "interface_energy_J_per_m2": 2.74, "k_mesh": [6, 4, 1], "largest_force_eV_per_angstrom": 0.229, "relaxation_settled": true, "thickest_mixed_layer_angstrom": 0.0, "contact_atoms": 56, "contact_atoms_over_3.6_angstrom_from_the_semiconductors": 56, "structure_from_the_learned_potential": {"lattice_angstrom": [[5.035, 0.0, 0.0], [0.0, 10.071, 0.0], [-1.52, 2.507, 39.05]], "species": ["V", "V", "V", "V", "V", "V", "V", "V", "V", "V", "V", "V", "V", "V", "V", "V", "H", "H", "H", "H", "H", "H", "H", "H", "C", "C", "C", "C", "C", "C", "C", "C", "C", "C", "C", "C", "C", "C", "C", "C", "C", "C", "C", "C", "C", "C", "C", "C", "C", "C", "C", "C", "C", "C", "C", "C", "C", "C", "C", "C", "C", "C", "C", "C", "C", "C", "C", "C", "C", "C", "C", "C", "C", "C", "C", "C", "C", "C", "C", "C", "C", "C", "C", "C", "C", "C", "C", "C", "C", "C", "C", "C", "C", "C", "C", "C", "C", "C", "C", "C", "C", "C", "C", "C", "C", "C", "C", "C", "C", "C", "C", "C", "C", "C", "C", "C", "C", "C", "C", "C", "C", "C", "C", "C", "C", "C", "C", "C", "C", "C", "C", "C", "C", "C", "C", "C", "C", "C", "C", "C", "C", "C", "C", "C", "C", "C", "C", "C", "C", "C", "C", "C", "C", "C", "C", "C", "C", "C", "C", "C", "C", "C", "C", "C", "C", "C", "C", "C", "C", "C", "C", "C", "C", "C", "C", "C", "C", "C", "C", "C", "C", "C", "C", "C", "C", "C", "C", "C", "C", "C", "C", "C", "H", "H", "H", "H", "H", "H", "H", "H", "V", "V", "V", "V", "V", "V", "V", "V", "V", "V", "V", "V", "V", "V", "V", "V", "V", "V", "V", "V", "V", "V", "V", "V", "V", "V", "V", "V", "V", "V", "V", "V", "V", "V", "V", "V", "V", "V", "V", "V"], "cartesian_positions_angstrom": [[2.691, 2.517, -15.282], [2.063, 5.036, -15.28], [4.581, 5.035, -15.28], [0.173, 2.517, -15.282], [3.32, -0.001, -15.276], [3.95, 7.553, -15.274], [0.802, -0.0, -15.276], [1.432, 7.554, -15.274], [1.744, 1.26, -13.281], [2.371, 8.81, -13.273], [3.634, 3.767, -13.286], [3.012, 6.292, -13.278], [4.885, 8.8, -13.272], [0.495, 6.288, -13.276], [1.119, 3.773, -13.286], [4.258, 1.248, -13.28], [1.231, 8.8, -9.834], [1.234, 1.265, -9.828], [1.235, 3.773, -9.833], [3.796, 1.263, -9.836], [3.796, 3.772, -9.831], [1.24, 6.303, -9.836], [3.793, 8.811, -9.836], [3.799, 6.294, -9.831], [0.811, 1.257, -8.822], [0.806, 8.806, -8.828], [4.227, 1.255, -8.831], [0.809, 3.772, -8.828], [4.228, 3.775, -8.827], [0.807, 6.293, -8.833], [4.226, 6.289, -8.825], [4.224, 8.808, -8.832], [3.865, 7.549, -8.017], [3.87, 5.03, -8.016], [1.163, 5.034, -8.021], [1.162, 7.551, -8.019], [1.166, 2.516, -8.014], [3.87, 2.516, -8.016], [1.163, -0.006, -8.016], [3.868, -0.005, -8.015], [2.513, 7.549, -7.206], [2.516, 5.029, -7.21], [2.518, 2.51, -7.205], [2.514, 10.07, -7.203], [-0.004, 7.553, -7.027], [-0.0, 5.032, -7.032], [5.035, 2.516, -7.025], [5.035, -0.001, -7.027], [2.516, 1.258, -6.281], [2.515, 6.289, -6.282], [2.514, 3.772, -6.281], [2.517, 8.807, -6.284], [5.035, 8.81, -6.18], [5.032, 3.775, -6.175], [5.031, 1.257, -6.178], [-0.005, 6.291, -6.179], [1.271, 1.256, -5.337], [3.759, 3.774, -5.341], [1.27, 8.812, -5.34], [3.762, 8.811, -5.338], [3.758, 6.29, -5.342], [1.269, 3.774, -5.339], [1.271, 6.29, -5.34], [3.76, 1.257, -5.338], [3.764, 5.033, -4.448], [1.272, 7.55, -4.45], [3.763, 7.551, -4.451], [3.764, 2.517, -4.448], [1.272, 2.515, -4.448], [1.273, 5.031, -4.445], [1.274, -0.004, -4.452], [3.762, 0.0, -4.45], [2.518, 7.553, -3.561], [2.518, 0.0, -3.561], [2.518, 2.518, -3.561], [2.518, 5.036, -3.561], [0.0, 7.553, -3.561], [0.0, 0.0, -3.561], [0.0, 2.518, -3.561], [5.036, 5.036, -3.561], [2.518, 8.812, -2.67], [2.518, 1.259, -2.67], [2.518, 3.777, -2.67], [2.518, 6.294, -2.67], [0.0, 8.812, -2.67], [0.0, 1.259, -2.67], [5.036, 3.777, -2.67], [5.036, 6.294, -2.67], [3.777, 6.294, -1.78], [3.777, 8.812, -1.78], [3.777, 1.259, -1.78], [3.777, 3.777, -1.78], [1.259, 6.294, -1.78], [1.259, 8.812, -1.78], [1.259, 1.259, -1.78], [1.259, 3.777, -1.78], [3.777, 7.553, -0.89], [3.777, 10.071, -0.89], [3.777, 2.518, -0.89], [3.777, 5.036, -0.89], [1.259, 7.553, -0.89], [1.259, 10.071, -0.89], [1.259, 2.518, -0.89], [1.259, 5.036, -0.89], [0.0, 5.036, 0.0], [0.0, 7.553, 0.0], [0.0, 0.0, 0.0], [0.0, 2.518, 0.0], [2.518, 5.036, 0.0], [2.518, 7.553, 0.0], [2.518, 0.0, 0.0], [2.518, 2.518, 0.0], [0.0, 6.294, 0.89], [0.0, 8.812, 0.89], [0.0, 1.259, 0.89], [5.036, 3.777, 0.89], [2.518, 6.294, 0.89], [2.518, 8.812, 0.89], [2.518, 1.259, 0.89], [2.518, 3.777, 0.89], [1.259, 3.777, 1.78], [1.259, 6.294, 1.78], [1.259, 8.812, 1.78], [1.259, 1.259, 1.78], [3.777, 3.777, 1.78], [3.777, 6.294, 1.78], [3.777, 8.812, 1.78], [3.777, 1.259, 1.78], [1.259, 5.036, 2.67], [1.259, 7.553, 2.67], [1.259, 0.0, 2.67], [1.259, 2.518, 2.67], [3.777, 5.036, 2.67], [3.777, 7.553, 2.67], [3.777, 0.0, 2.67], [3.777, 2.518, 2.67], [2.518, 2.518, 3.561], [2.518, 5.036, 3.561], [2.518, 7.553, 3.561], [2.518, 0.0, 3.561], [5.036, 2.518, 3.561], [5.036, 5.036, 3.561], [5.036, 7.553, 3.561], [0.0, 0.0, 3.561], [2.518, 6.307, 4.448], [2.521, 8.799, 4.449], [-0.005, 6.307, 4.447], [5.03, 1.272, 4.448], [5.033, 3.763, 4.446], [-0.003, 8.799, 4.45], [2.514, 1.272, 4.449], [2.519, 3.764, 4.448], [3.774, 6.309, 5.338], [3.777, 8.792, 5.342], [3.772, 1.273, 5.338], [1.256, 6.306, 5.332], [1.257, 3.763, 5.332], [3.777, 3.766, 5.338], [1.253, 1.277, 5.336], [1.26, 8.8, 5.336], [3.772, 5.037, 6.177], [3.773, 10.069, 6.176], [1.26, 5.034, 6.173], [1.257, 0.003, 6.175], [3.772, 7.548, 6.286], [1.256, 7.55, 6.276], [3.77, 2.52, 6.279], [1.248, 2.522, 6.279], [-0.001, 5.033, 7.021], [2.514, 10.072, 7.03], [2.515, 5.035, 7.028], [-0.002, -0.003, 7.027], [-0.008, 2.518, 7.206], [2.512, 7.55, 7.208], [5.035, 7.55, 7.206], [2.508, 2.516, 7.203], [5.035, 8.902, 8.018], [-0.005, 1.166, 8.014], [2.51, 8.904, 8.017], [2.51, 1.167, 8.021], [-0.004, 3.872, 8.016], [2.507, 3.869, 8.016], [2.514, 6.198, 8.021], [-0.0, 6.194, 8.015], [1.254, 9.265, 8.833], [3.771, 0.806, 8.828], [1.251, 0.811, 8.829], [1.256, 5.839, 8.829], [3.769, 4.228, 8.822], [3.773, 9.259, 8.822], [1.252, 4.227, 8.832], [3.775, 5.843, 8.828], [1.25, 8.837, 9.839], [3.768, 1.233, 9.834], [1.258, 1.24, 9.834], [1.256, 6.271, 9.833], [3.768, 8.832, 9.828], [3.772, 3.797, 9.827], [1.252, 3.797, 9.837], [3.772, 6.275, 9.834], [3.403, 1.258, 13.092], [4.645, 6.297, 13.091], [1.47, 8.784, 13.096], [2.743, 3.751, 13.088], [0.224, 3.762, 13.091], [2.122, 6.28, 13.094], [0.887, 1.246, 13.098], [3.99, 8.805, 13.101], [3.694, 5.024, 15.09], [1.174, 5.024, 15.09], [1.808, 2.506, 15.093], [4.325, 2.506, 15.093], [3.06, 7.542, 15.096], [0.543, 7.542, 15.095], [2.434, 10.059, 15.098], [4.952, 10.059, 15.097], [3.377, 1.248, 17.286], [0.859, 1.247, 17.286], [0.228, 3.766, 17.282], [4.634, 6.284, 17.284], [4.002, 8.802, 17.287], [2.746, 3.766, 17.283], [2.117, 6.282, 17.283], [1.485, 8.801, 17.287], [4.32, 2.506, 19.434], [1.802, 2.506, 19.434], [1.173, 5.024, 19.432], [0.543, 7.542, 19.434], [4.948, 10.06, 19.437], [3.691, 5.024, 19.432], [3.06, 7.542, 19.434], [2.431, 10.06, 19.437], [0.229, 3.765, 21.583], [2.747, 3.764, 21.583], [2.117, 6.283, 21.581], [1.487, 8.801, 21.585], [0.857, 1.248, 21.587], [4.634, 6.283, 21.581], [4.005, 8.801, 21.585], [3.375, 1.248, 21.587]]}, "structure_relaxed_in_r2scan": {"lattice_angstrom": [[5.035, 0.0, 0.0], [0.0, 10.071, 0.0], [-1.515, 2.502, 38.891]], "species": ["V", "V", "V", "V", "V", "V", "V", "V", "V", "V", "V", "V", "V", "V", "V", "V", "H", "H", "H", "H", "H", "H", "H", "H", "C", "C", "C", "C", "C", "C", "C", "C", "C", "C", "C", "C", "C", "C", "C", "C", "C", "C", "C", "C", "C", "C", "C", "C", "C", "C", "C", "C", "C", "C", "C", "C", "C", "C", "C", "C", "C", "C", "C", "C", "C", "C", "C", "C", "C", "C", "C", "C", "C", "C", "C", "C", "C", "C", "C", "C", "C", "C", "C", "C", "C", "C", "C", "C", "C", "C", "C", "C", "C", "C", "C", "C", "C", "C", "C", "C", "C", "C", "C", "C", "C", "C", "C", "C", "C", "C", "C", "C", "C", "C", "C", "C", "C", "C", "C", "C", "C", "C", "C", "C", "C", "C", "C", "C", "C", "C", "C", "C", "C", "C", "C", "C", "C", "C", "C", "C", "C", "C", "C", "C", "C", "C", "C", "C", "C", "C", "C", "C", "C", "C", "C", "C", "C", "C", "C", "C", "C", "C", "C", "C", "C", "C", "C", "C", "C", "C", "C", "C", "C", "C", "C", "C", "C", "C", "C", "C", "C", "C", "C", "C", "C", "C", "C", "C", "C", "C", "C", "C", "H", "H", "H", "H", "H", "H", "H", "H", "V", "V", "V", "V", "V", "V", "V", "V", "V", "V", "V", "V", "V", "V", "V", "V", "V", "V", "V", "V", "V", "V", "V", "V", "V", "V", "V", "V", "V", "V", "V", "V", "V", "V", "V", "V", "V", "V", "V", "V"], "cartesian_positions_angstrom": [[2.689, 2.522, -15.22], [2.06, 5.039, -15.22], [4.578, 5.04, -15.22], [0.171, 2.522, -15.22], [3.318, 0.005, -15.22], [3.948, 7.557, -15.219], [0.8, 0.005, -15.22], [1.43, 7.557, -15.219], [1.74, 1.262, -13.227], [2.378, 8.816, -13.228], [3.638, 3.782, -13.225], [3.0, 6.296, -13.227], [4.896, 8.819, -13.226], [0.484, 6.297, -13.225], [1.122, 3.781, -13.225], [4.256, 1.265, -13.225], [1.239, 8.818, -9.846], [1.24, 1.258, -9.845], [1.239, 3.772, -9.842], [3.801, 1.258, -9.843], [3.798, 3.776, -9.836], [1.234, 6.295, -9.835], [3.8, 8.812, -9.842], [3.794, 6.298, -9.841], [0.812, 1.259, -8.837], [0.812, 8.816, -8.838], [4.226, 1.26, -8.834], [0.812, 3.775, -8.834], [4.226, 3.777, -8.829], [0.809, 6.296, -8.826], [4.222, 6.298, -8.833], [4.226, 8.814, -8.834], [3.866, 7.557, -8.023], [3.867, 5.038, -8.023], [1.168, 5.034, -8.024], [1.167, 7.559, -8.024], [1.17, 2.516, -8.024], [3.869, 2.517, -8.022], [1.17, 0.002, -8.025], [3.868, 0.001, -8.023], [2.516, 7.552, -7.216], [2.517, 5.038, -7.217], [2.519, 2.521, -7.216], [2.52, 10.071, -7.216], [0.0, 7.554, -7.031], [0.001, 5.036, -7.032], [5.037, 2.518, -7.031], [5.036, 0.0, -7.032], [2.518, 1.261, -6.291], [2.517, 6.295, -6.287], [2.517, 3.779, -6.287], [2.518, 8.811, -6.288], [5.036, 8.813, -6.181], [5.035, 3.777, -6.18], [5.036, 1.26, -6.181], [-0.001, 6.295, -6.18], [1.274, 1.258, -5.342], [3.763, 3.776, -5.341], [1.272, 8.812, -5.341], [3.764, 8.813, -5.343], [3.762, 6.295, -5.341], [1.272, 3.777, -5.34], [1.272, 6.295, -5.341], [3.763, 1.259, -5.343], [3.763, 5.036, -4.451], [1.272, 7.554, -4.451], [3.763, 7.555, -4.452], [3.763, 2.517, -4.451], [1.273, 2.516, -4.452], [1.272, 5.036, -4.451], [1.272, 0.0, -4.452], [3.763, 0.0, -4.452], [2.518, 7.553, -3.561], [2.518, 0.0, -3.561], [2.518, 2.518, -3.561], [2.518, 5.036, -3.561], [0.0, 7.553, -3.561], [0.0, 0.0, -3.561], [0.0, 2.518, -3.561], [5.036, 5.036, -3.561], [2.518, 8.812, -2.67], [2.518, 1.259, -2.67], [2.518, 3.777, -2.67], [2.518, 6.294, -2.67], [0.0, 8.812, -2.67], [0.0, 1.259, -2.67], [5.036, 3.777, -2.67], [5.036, 6.294, -2.67], [3.777, 6.294, -1.78], [3.777, 8.812, -1.78], [3.777, 1.259, -1.78], [3.777, 3.777, -1.78], [1.259, 6.294, -1.78], [1.259, 8.812, -1.78], [1.259, 1.259, -1.78], [1.259, 3.777, -1.78], [3.777, 7.553, -0.89], [3.777, 10.071, -0.89], [3.777, 2.518, -0.89], [3.777, 5.036, -0.89], [1.259, 7.553, -0.89], [1.259, 10.071, -0.89], [1.259, 2.518, -0.89], [1.259, 5.036, -0.89], [0.0, 5.036, 0.0], [0.0, 7.553, 0.0], [0.0, 0.0, 0.0], [0.0, 2.518, 0.0], [2.518, 5.036, 0.0], [2.518, 7.553, 0.0], [2.518, 0.0, 0.0], [2.518, 2.518, 0.0], [0.0, 6.294, 0.89], [0.0, 8.812, 0.89], [0.0, 1.259, 0.89], [5.036, 3.777, 0.89], [2.518, 6.294, 0.89], [2.518, 8.812, 0.89], [2.518, 1.259, 0.89], [2.518, 3.777, 0.89], [1.259, 3.777, 1.78], [1.259, 6.294, 1.78], [1.259, 8.812, 1.78], [1.259, 1.259, 1.78], [3.777, 3.777, 1.78], [3.777, 6.294, 1.78], [3.777, 8.812, 1.78], [3.777, 1.259, 1.78], [1.259, 5.036, 2.67], [1.259, 7.553, 2.67], [1.259, 0.0, 2.67], [1.259, 2.518, 2.67], [3.777, 5.036, 2.67], [3.777, 7.553, 2.67], [3.777, 0.0, 2.67], [3.777, 2.518, 2.67], [2.518, 2.518, 3.561], [2.518, 5.036, 3.561], [2.518, 7.553, 3.561], [2.518, 0.0, 3.561], [5.036, 2.518, 3.561], [5.036, 5.036, 3.561], [5.036, 7.553, 3.561], [0.0, 0.0, 3.561], [2.518, 6.308, 4.451], [2.518, 8.798, 4.452], [-0.0, 6.308, 4.451], [5.035, 1.273, 4.453], [5.037, 3.762, 4.452], [-0.0, 8.798, 4.451], [2.518, 1.272, 4.452], [2.52, 3.763, 4.451], [3.777, 6.309, 5.34], [3.777, 8.796, 5.341], [3.777, 1.276, 5.344], [1.259, 6.307, 5.34], [1.261, 3.761, 5.341], [3.777, 3.763, 5.341], [1.26, 1.274, 5.343], [1.259, 8.799, 5.34], [3.778, 5.037, 6.178], [3.775, 10.07, 6.176], [1.26, 5.034, 6.178], [1.26, -0.0, 6.178], [3.779, 7.552, 6.288], [1.257, 7.553, 6.284], [3.782, 2.52, 6.289], [1.261, 2.519, 6.29], [0.001, 5.036, 7.028], [2.518, 10.07, 7.03], [2.519, 5.033, 7.029], [0.0, 0.002, 7.026], [0.003, 2.525, 7.219], [2.516, 7.546, 7.211], [5.038, 7.551, 7.215], [2.522, 2.524, 7.214], [5.034, 8.901, 8.016], [0.004, 1.172, 8.016], [2.518, 8.896, 8.016], [2.517, 1.173, 8.017], [0.005, 3.874, 8.026], [2.518, 3.869, 8.026], [2.519, 6.2, 8.023], [-0.001, 6.202, 8.023], [1.26, 9.256, 8.826], [3.778, 0.813, 8.823], [1.26, 0.81, 8.825], [1.259, 5.846, 8.83], [3.779, 4.228, 8.83], [3.775, 9.261, 8.823], [1.263, 4.228, 8.838], [3.777, 5.847, 8.835], [1.263, 8.83, 9.836], [3.777, 1.235, 9.833], [1.26, 1.234, 9.835], [1.258, 6.271, 9.839], [3.772, 8.834, 9.831], [3.782, 3.802, 9.839], [1.263, 3.803, 9.847], [3.777, 6.272, 9.844], [3.354, 1.237, 13.138], [4.613, 6.273, 13.138], [1.512, 8.813, 13.136], [2.772, 3.771, 13.138], [0.254, 3.763, 13.136], [2.094, 6.286, 13.135], [0.835, 1.246, 13.13], [4.031, 8.796, 13.131], [3.691, 5.023, 15.126], [1.174, 5.024, 15.125], [1.804, 2.504, 15.126], [4.322, 2.505, 15.126], [3.062, 7.542, 15.125], [0.544, 7.541, 15.125], [2.433, 10.059, 15.126], [4.951, 10.059, 15.124], [3.378, 1.248, 17.266], [0.859, 1.248, 17.266], [0.23, 3.764, 17.266], [4.635, 6.283, 17.266], [4.006, 8.799, 17.266], [2.747, 3.764, 17.267], [2.118, 6.283, 17.266], [1.488, 8.799, 17.266], [4.321, 2.506, 19.4], [1.803, 2.506, 19.4], [1.173, 5.024, 19.399], [0.544, 7.542, 19.4], [4.95, 10.059, 19.398], [3.691, 5.024, 19.399], [3.062, 7.542, 19.4], [2.432, 10.059, 19.399], [0.228, 3.765, 21.532], [2.746, 3.764, 21.532], [2.119, 6.283, 21.532], [1.488, 8.801, 21.532], [0.86, 1.247, 21.532], [4.637, 6.283, 21.532], [4.005, 8.801, 21.532], [3.378, 1.247, 21.532]]}}], "notes_on_the_results": {"notes": ["at hole barriers under 0.59 eV the Fermi level is inside r²SCAN's own valence band, whose holes may hold the barrier up"]}, "run_times": ["structure search with the learned potential PET-MAD, 3 runs (186 to 240 atoms): 1,463 to 1,869 s each on 16 vCPUs (AMD EPYC).", "r²SCAN relaxation in our DFT code, 3 runs (186 to 240 atoms): 251 to 437 s each on 16 vCPUs (AMD EPYC).", "r²SCAN single point in our DFT code, 3 runs (186 to 240 atoms): 643 to 1,765 s each on 16 vCPUs (Intel Xeon)."]}